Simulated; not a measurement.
{"series": "on β-Si₃N₄(0001) with 6.0 NH₂ and 6.0 NH per nm²: first HfCp(NMe₂)₃ binds at N–H and loses NMe₂ as HNMe₂; and in this step HY replaces the grafted group's NMe₂ with Y, releasing HNMe₂", "what_changes": "the molecule HY", "about": "These values are gathered from the members' own records, and the series may have further members that aren't given here. A pair of members is compared in the methods that have both. The methods disagree on it if two put it in opposite orders, each by more than any stated margin, and it's otherwise too close to tell if one is within that margin. Signs are counted likewise. A percentage is null where the mean size is within the margin. Agreement between methods doesn't show that they're right.", "quantities": [{"quantity": "the barrier from the lowest earlier minimum on the surface to the saddle, in eV", "methods_and_checks": ["Plane-wave PAW DFT on slabs in the DFT code, with no zero-point terms. A learned potential proposed the structures, r²SCAN+rVV10 converged them, and any other method is a single point on those. This sort of step missed our check against measurements. Against 4 measured apparent activation energies, of silanes with silica's OH and of water with Al–CH₃, with zero-point terms added, r²SCAN+rVV10 was off by 0.27 eV on average (31% of their mean size), and too low in 2. On the same structures the error was 0.26 eV (30%) in HSE06-D3(BJ), 0.28 eV (33%) in rev-vdW-DF2, 0.48 eV (56%) in RPBE. Of 5 differences over 0.3 eV between those cases, r²SCAN+rVV10 had the right sign in 3, and was off by 0.45 eV (55%) on average. One reference was measured in supercritical CO₂, and one is our slope through two measured rates. No barrier of a metal precursor, or on a nitride, was checked. As a rough test of energies, one molecule's ligand exchanges in r²SCAN+rVV10 released this share of a whole cycle's measured heat, which includes the film's condensation: 72% for Al₂O₃. RPBE has no dispersion term, so can put a state that dispersion binds, as it does a large adsorbed molecule, far too high. The methods' agreement is therefore also counted without it."], "members": [{"member": "NH₃", "r²SCAN+rVV10": 0.76, "HSE06-D3(BJ)": 0.79, "rev-vdW-DF2": 0.73, "RPBE": 0.7, "ωB97M-V": 0.86}, {"member": "N₂H₄", "r²SCAN+rVV10": 0.93, "HSE06-D3(BJ)": 0.98, "rev-vdW-DF2": 0.91, "RPBE": 1.2, "ωB97M-V": 1.05}], "agreement": {"margin": 0.03, "all methods but RPBE": {"on_each_member's_sign": {"agree": 2, "disagree": 0}, "on_each_pair's_order": {"agree": 1, "disagree": 0}}, "all methods": {"on_each_member's_sign": {"agree": 2, "disagree": 0}, "on_each_pair's_order": {"agree": 1, "disagree": 0}}, "HSE06-D3(BJ) against r²SCAN+rVV10": {"on_each_member's_sign": {"agree": 2, "disagree": 0}, "on_each_pair's_order": {"agree": 1, "disagree": 0}, "mean_difference": 0.04, "mean_absolute_difference_as_percent_of_the_mean_size": 4.7, "mean_absolute_difference_in_changes_between_members_as_percent_of_their_mean_size": 11.8}, "rev-vdW-DF2 against r²SCAN+rVV10": {"on_each_member's_sign": {"agree": 2, "disagree": 0}, "on_each_pair's_order": {"agree": 1, "disagree": 0}, "mean_difference": -0.025, "mean_absolute_difference_as_percent_of_the_mean_size": 3.0, "mean_absolute_difference_in_changes_between_members_as_percent_of_their_mean_size": 5.9}, "ωB97M-V against r²SCAN+rVV10": {"on_each_member's_sign": {"agree": 2, "disagree": 0}, "on_each_pair's_order": {"agree": 1, "disagree": 0}, "mean_difference": 0.11, "mean_absolute_difference_as_percent_of_the_mean_size": 13.0, "mean_absolute_difference_in_changes_between_members_as_percent_of_their_mean_size": 11.8}, "RPBE against r²SCAN+rVV10": {"on_each_member's_sign": {"agree": 2, "disagree": 0}, "on_each_pair's_order": {"agree": 1, "disagree": 0}, "mean_difference": 0.105, "mean_absolute_difference_as_percent_of_the_mean_size": 19.5, "mean_absolute_difference_in_changes_between_members_as_percent_of_their_mean_size": 194.1}}}, {"quantity": "the largest rise on the whole way from the reactants to the products, any desorption included, in eV", "methods_and_checks": ["Plane-wave PAW DFT on slabs in the DFT code, with no zero-point terms. A learned potential proposed the structures, r²SCAN+rVV10 converged them, and any other method is a single point on those. This sort of step missed our check against measurements. Against 4 measured apparent activation energies, of silanes with silica's OH and of water with Al–CH₃, with zero-point terms added, r²SCAN+rVV10 was off by 0.27 eV on average (31% of their mean size), and too low in 2. On the same structures the error was 0.26 eV (30%) in HSE06-D3(BJ), 0.28 eV (33%) in rev-vdW-DF2, 0.48 eV (56%) in RPBE. Of 5 differences over 0.3 eV between those cases, r²SCAN+rVV10 had the right sign in 3, and was off by 0.45 eV (55%) on average. One reference was measured in supercritical CO₂, and one is our slope through two measured rates. No barrier of a metal precursor, or on a nitride, was checked. As a rough test of energies, one molecule's ligand exchanges in r²SCAN+rVV10 released this share of a whole cycle's measured heat, which includes the film's condensation: 72% for Al₂O₃. RPBE has no dispersion term, so can put a state that dispersion binds, as it does a large adsorbed molecule, far too high. The methods' agreement is therefore also counted without it."], "members": [{"member": "NH₃", "r²SCAN+rVV10": 0.76, "HSE06-D3(BJ)": 0.79, "rev-vdW-DF2": 0.73, "RPBE": 1.07, "ωB97M-V": 0.86}, {"member": "N₂H₄", "r²SCAN+rVV10": 0.93, "HSE06-D3(BJ)": 0.98, "rev-vdW-DF2": 0.91, "RPBE": 1.32, "ωB97M-V": 1.05}], "agreement": {"margin": 0.03, "all methods but RPBE": {"on_each_member's_sign": {"agree": 2, "disagree": 0}, "on_each_pair's_order": {"agree": 1, "disagree": 0}}, "all methods": {"on_each_member's_sign": {"agree": 2, "disagree": 0}, "on_each_pair's_order": {"agree": 1, "disagree": 0}}, "HSE06-D3(BJ) against r²SCAN+rVV10": {"on_each_member's_sign": {"agree": 2, "disagree": 0}, "on_each_pair's_order": {"agree": 1, "disagree": 0}, "mean_difference": 0.04, "mean_absolute_difference_as_percent_of_the_mean_size": 4.7, "mean_absolute_difference_in_changes_between_members_as_percent_of_their_mean_size": 11.8}, "rev-vdW-DF2 against r²SCAN+rVV10": {"on_each_member's_sign": {"agree": 2, "disagree": 0}, "on_each_pair's_order": {"agree": 1, "disagree": 0}, "mean_difference": -0.025, "mean_absolute_difference_as_percent_of_the_mean_size": 3.0, "mean_absolute_difference_in_changes_between_members_as_percent_of_their_mean_size": 5.9}, "ωB97M-V against r²SCAN+rVV10": {"on_each_member's_sign": {"agree": 2, "disagree": 0}, "on_each_pair's_order": {"agree": 1, "disagree": 0}, "mean_difference": 0.11, "mean_absolute_difference_as_percent_of_the_mean_size": 13.0, "mean_absolute_difference_in_changes_between_members_as_percent_of_their_mean_size": 11.8}, "RPBE against r²SCAN+rVV10": {"on_each_member's_sign": {"agree": 2, "disagree": 0}, "on_each_pair's_order": {"agree": 1, "disagree": 0}, "mean_difference": 0.35, "mean_absolute_difference_as_percent_of_the_mean_size": 41.4, "mean_absolute_difference_in_changes_between_members_as_percent_of_their_mean_size": 47.1}}}, {"quantity": "the saddle's energy from the gas, in eV", "methods_and_checks": ["Plane-wave PAW DFT on slabs in the DFT code, with no zero-point terms. A learned potential proposed the structures, r²SCAN+rVV10 converged them, and any other method is a single point on those. This sort of step missed our check against measurements. Against 4 measured apparent activation energies, of silanes with silica's OH and of water with Al–CH₃, with zero-point terms added, r²SCAN+rVV10 was off by 0.27 eV on average (31% of their mean size), and too low in 2. On the same structures the error was 0.26 eV (30%) in HSE06-D3(BJ), 0.28 eV (33%) in rev-vdW-DF2, 0.48 eV (56%) in RPBE. Of 5 differences over 0.3 eV between those cases, r²SCAN+rVV10 had the right sign in 3, and was off by 0.45 eV (55%) on average. One reference was measured in supercritical CO₂, and one is our slope through two measured rates. No barrier of a metal precursor, or on a nitride, was checked. As a rough test of energies, one molecule's ligand exchanges in r²SCAN+rVV10 released this share of a whole cycle's measured heat, which includes the film's condensation: 72% for Al₂O₃. RPBE has no dispersion term, so can put a state that dispersion binds, as it does a large adsorbed molecule, far too high. The methods' agreement is therefore also counted without it."], "members": [{"member": "NH₃", "r²SCAN+rVV10": 0.38, "HSE06-D3(BJ)": 0.47, "rev-vdW-DF2": 0.45, "RPBE": 1.07, "ωB97M-V": 0.49}, {"member": "N₂H₄", "r²SCAN+rVV10": 0.39, "HSE06-D3(BJ)": 0.47, "rev-vdW-DF2": 0.46, "RPBE": 1.32, "ωB97M-V": 0.54}], "agreement": {"margin": 0.03, "all methods but RPBE": {"on_each_member's_sign": {"agree": 2, "disagree": 0}, "on_each_pair's_order": {"agree": 0, "disagree": 0, "too_close_to_tell": 1}}, "all methods": {"on_each_member's_sign": {"agree": 2, "disagree": 0}, "on_each_pair's_order": {"agree": 0, "disagree": 0, "too_close_to_tell": 1}}, "HSE06-D3(BJ) against r²SCAN+rVV10": {"on_each_member's_sign": {"agree": 2, "disagree": 0}, "on_each_pair's_order": {"agree": 0, "disagree": 0, "too_close_to_tell": 1}, "mean_difference": 0.085, "mean_absolute_difference_as_percent_of_the_mean_size": 22.1, "mean_absolute_difference_in_changes_between_members_as_percent_of_their_mean_size": null}, "rev-vdW-DF2 against r²SCAN+rVV10": {"on_each_member's_sign": {"agree": 2, "disagree": 0}, "on_each_pair's_order": {"agree": 0, "disagree": 0, "too_close_to_tell": 1}, "mean_difference": 0.07, "mean_absolute_difference_as_percent_of_the_mean_size": 18.2, "mean_absolute_difference_in_changes_between_members_as_percent_of_their_mean_size": null}, "ωB97M-V against r²SCAN+rVV10": {"on_each_member's_sign": {"agree": 2, "disagree": 0}, "on_each_pair's_order": {"agree": 0, "disagree": 0, "too_close_to_tell": 1}, "mean_difference": 0.13, "mean_absolute_difference_as_percent_of_the_mean_size": 33.8, "mean_absolute_difference_in_changes_between_members_as_percent_of_their_mean_size": null}, "RPBE against r²SCAN+rVV10": {"on_each_member's_sign": {"agree": 2, "disagree": 0}, "on_each_pair's_order": {"agree": 0, "disagree": 0, "too_close_to_tell": 1}, "mean_difference": 0.81, "mean_absolute_difference_as_percent_of_the_mean_size": 210.4, "mean_absolute_difference_in_changes_between_members_as_percent_of_their_mean_size": null}}}, {"quantity": "the adsorption energy, in eV", "methods_and_checks": ["Plane-wave PAW DFT on slabs in the DFT code, with no zero-point terms. A learned potential proposed the structures, r²SCAN+rVV10 converged them, and any other method is a single point on those. This sort of step missed our check against measurements. Against 4 measured apparent activation energies, of silanes with silica's OH and of water with Al–CH₃, with zero-point terms added, r²SCAN+rVV10 was off by 0.27 eV on average (31% of their mean size), and too low in 2. On the same structures the error was 0.26 eV (30%) in HSE06-D3(BJ), 0.28 eV (33%) in rev-vdW-DF2, 0.48 eV (56%) in RPBE. Of 5 differences over 0.3 eV between those cases, r²SCAN+rVV10 had the right sign in 3, and was off by 0.45 eV (55%) on average. One reference was measured in supercritical CO₂, and one is our slope through two measured rates. No barrier of a metal precursor, or on a nitride, was checked. As a rough test of energies, one molecule's ligand exchanges in r²SCAN+rVV10 released this share of a whole cycle's measured heat, which includes the film's condensation: 72% for Al₂O₃. RPBE has no dispersion term, so can put a state that dispersion binds, as it does a large adsorbed molecule, far too high. The methods' agreement is therefore also counted without it."], "members": [{"member": "NH₃", "r²SCAN+rVV10": -0.38, "HSE06-D3(BJ)": -0.33, "rev-vdW-DF2": -0.27, "RPBE": 0.37, "ωB97M-V": -0.37}, {"member": "N₂H₄", "r²SCAN+rVV10": -0.53, "HSE06-D3(BJ)": -0.5, "rev-vdW-DF2": -0.46, "RPBE": 0.12, "ωB97M-V": -0.51}], "agreement": {"margin": 0.03, "all methods but RPBE": {"on_each_member's_sign": {"agree": 2, "disagree": 0}, "on_each_pair's_order": {"agree": 1, "disagree": 0}}, "all methods": {"on_each_member's_sign": {"agree": 0, "disagree": 2}, "on_each_pair's_order": {"agree": 1, "disagree": 0}}, "HSE06-D3(BJ) against r²SCAN+rVV10": {"on_each_member's_sign": {"agree": 2, "disagree": 0}, "on_each_pair's_order": {"agree": 1, "disagree": 0}, "mean_difference": 0.04, "mean_absolute_difference_as_percent_of_the_mean_size": 8.8, "mean_absolute_difference_in_changes_between_members_as_percent_of_their_mean_size": 13.3}, "rev-vdW-DF2 against r²SCAN+rVV10": {"on_each_member's_sign": {"agree": 2, "disagree": 0}, "on_each_pair's_order": {"agree": 1, "disagree": 0}, "mean_difference": 0.09, "mean_absolute_difference_as_percent_of_the_mean_size": 19.8, "mean_absolute_difference_in_changes_between_members_as_percent_of_their_mean_size": 26.7}, "ωB97M-V against r²SCAN+rVV10": {"on_each_member's_sign": {"agree": 2, "disagree": 0}, "on_each_pair's_order": {"agree": 1, "disagree": 0}, "mean_difference": 0.015, "mean_absolute_difference_as_percent_of_the_mean_size": 3.3, "mean_absolute_difference_in_changes_between_members_as_percent_of_their_mean_size": 6.7}, "RPBE against r²SCAN+rVV10": {"on_each_member's_sign": {"agree": 0, "disagree": 2}, "on_each_pair's_order": {"agree": 1, "disagree": 0}, "mean_difference": 0.7, "mean_absolute_difference_as_percent_of_the_mean_size": 153.8, "mean_absolute_difference_in_changes_between_members_as_percent_of_their_mean_size": 66.7}}}, {"quantity": "the reaction energy, in eV", "methods_and_checks": ["Plane-wave PAW DFT on slabs in the DFT code, with no zero-point terms. A learned potential proposed the structures, r²SCAN+rVV10 converged them, and any other method is a single point on those. This sort of step missed our check against measurements. Against 4 measured apparent activation energies, of silanes with silica's OH and of water with Al–CH₃, with zero-point terms added, r²SCAN+rVV10 was off by 0.27 eV on average (31% of their mean size), and too low in 2. On the same structures the error was 0.26 eV (30%) in HSE06-D3(BJ), 0.28 eV (33%) in rev-vdW-DF2, 0.48 eV (56%) in RPBE. Of 5 differences over 0.3 eV between those cases, r²SCAN+rVV10 had the right sign in 3, and was off by 0.45 eV (55%) on average. One reference was measured in supercritical CO₂, and one is our slope through two measured rates. No barrier of a metal precursor, or on a nitride, was checked. As a rough test of energies, one molecule's ligand exchanges in r²SCAN+rVV10 released this share of a whole cycle's measured heat, which includes the film's condensation: 72% for Al₂O₃. RPBE has no dispersion term, so can put a state that dispersion binds, as it does a large adsorbed molecule, far too high. The methods' agreement is therefore also counted without it."], "members": [{"member": "NH₃", "r²SCAN+rVV10": -0.15, "HSE06-D3(BJ)": -0.18, "rev-vdW-DF2": -0.17, "RPBE": -0.56, "ωB97M-V": -0.13}, {"member": "N₂H₄", "r²SCAN+rVV10": -0.48, "HSE06-D3(BJ)": -0.43, "rev-vdW-DF2": -0.45, "RPBE": -0.49, "ωB97M-V": -0.43}], "agreement": {"margin": 0.03, "all methods but RPBE": {"on_each_member's_sign": {"agree": 2, "disagree": 0}, "on_each_pair's_order": {"agree": 1, "disagree": 0}}, "all methods": {"on_each_member's_sign": {"agree": 2, "disagree": 0}, "on_each_pair's_order": {"agree": 0, "disagree": 1}}, "HSE06-D3(BJ) against r²SCAN+rVV10": {"on_each_member's_sign": {"agree": 2, "disagree": 0}, "on_each_pair's_order": {"agree": 1, "disagree": 0}, "mean_difference": 0.01, "mean_absolute_difference_as_percent_of_the_mean_size": 12.7, "mean_absolute_difference_in_changes_between_members_as_percent_of_their_mean_size": 24.2}, "rev-vdW-DF2 against r²SCAN+rVV10": {"on_each_member's_sign": {"agree": 2, "disagree": 0}, "on_each_pair's_order": {"agree": 1, "disagree": 0}, "mean_difference": 0.005, "mean_absolute_difference_as_percent_of_the_mean_size": 7.9, "mean_absolute_difference_in_changes_between_members_as_percent_of_their_mean_size": 15.2}, "ωB97M-V against r²SCAN+rVV10": {"on_each_member's_sign": {"agree": 2, "disagree": 0}, "on_each_pair's_order": {"agree": 1, "disagree": 0}, "mean_difference": 0.035, "mean_absolute_difference_as_percent_of_the_mean_size": 11.1, "mean_absolute_difference_in_changes_between_members_as_percent_of_their_mean_size": 9.1}, "RPBE against r²SCAN+rVV10": {"on_each_member's_sign": {"agree": 2, "disagree": 0}, "on_each_pair's_order": {"agree": 0, "disagree": 1}, "mean_difference": -0.21, "mean_absolute_difference_as_percent_of_the_mean_size": 66.7, "mean_absolute_difference_in_changes_between_members_as_percent_of_their_mean_size": 121.2}}}]}